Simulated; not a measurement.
{"formula": "PdCrO4", "space_group": "I4_1md", "property": "magnetic ordering temperature, exchange couplings and magnons", "method": {"name": "r²SCAN linear response, with a classical Monte Carlo", "program": "The DFT code and UppASD 6.0.2"}, "notes": ["The spins are turned slightly, with all the electrons free to relax, and the energy is mapped on E = −Σ J e·e over pairs of unit vectors, so a positive J favours parallel spins.", "The Curie–Weiss temperature is much rougher than an ordering temperature, and can have the wrong sign where couplings compete.", "A coupling's neighbours are the number of such pairs that an atom of its first site has, on average.", "The remaining notes are on the crystal's structure and ground state.", "Without a U, r²SCAN can turn an insulating oxide or halide with moments into a metal.", "r²SCAN can give a metal moments that are too large, or that the real one lacks, and can choose the wrong order."], "caution": "Some of these results are doubtful; see the notes after them.", "values": {"curie_temperature_K": 221, "mean_field_temperature_K": 386, "curie_weiss_temperature_K": 386, "model_keeps_the_order": true, "magnon_bandwidth_meV": 200, "spin_wave_stiffness_meV_Å2": 121, "exchange_stiffness_pJ_per_m": 1.6, "mean_spins_with_what_they_induce_μB": {"Cr": 2.0}, "chief_couplings": [{"pair": "Cr–Cr", "distance_Å": 3.5, "neighbours": 4, "J_meV": 26.0}, {"pair": "Cr–Cr", "distance_Å": 5.38, "neighbours": 8, "J_meV": 1.0}, {"pair": "Cr–Cr", "distance_Å": 6.01, "neighbours": 2, "J_meV": -1.8}, {"pair": "Cr–Cr", "distance_Å": 6.32, "neighbours": 2, "J_meV": -2.0}, {"pair": "Cr–Cr", "distance_Å": 6.32, "neighbours": 2, "J_meV": 0.3}]}, "structure": {"cell": {"a": 6.316, "c": 6.012}, "sites": [["Pd", "4a", 0, 0, 0], ["Cr", "4a", 0, 0, 0.4937], ["O", "8b", 0, 0.3005, 0.5061], ["O", "8b", 0, 0.3096, 0.9893]], "relaxed_in": "r²SCAN", "starting_structure": "a calculated one from the Alexandria database"}, "ground_state": {"method": "r²SCAN", "program": "dft", "energy_above_hull_meV_per_atom": 33, "magnetic_order": "ferromagnetic"}, "notes_on_the_results": {"notes": ["An oxide or a halide without a gap is often a false metal, whose couplings can be far from the real crystal's.", "In this calculation it is a metal.", "All of one atom's couplings add up to: Cr +99.8 meV. The model fades them out between 12 and 24 Å, and each sum is of the faded ones, though the chief couplings are given whole.", "In the model this order is stable against every small turn, so no spiral, canting or other order lies lower.", "The magnons are from linear spin-wave theory without anisotropy. Their stiffness is the geometric mean of three principal values that run from 52 to 190 meV Å². The higher magnons would be broadened by the electrons' spin flips.", "The response is on a k-mesh of 729 points, with a smearing of 0.1 eV.", "A metal's distant couplings converge slowly. In our test on 142 metals of up to 16 atoms, by the force theorem, a k-mesh 1.5 times as fine, with the couplings faded out by 36 Å, changed the mean-field temperature by a median 1%. It changed those stiffnesses and magnon speeds that we would give as values by a median 3%, and one in ten by over 14%, and it reversed the order's stability against small turns in 9 of the metals.", "The remaining notes are on the crystal's structure and ground state.", "Another structure of this formula, one built by analogy with a form of NiCrO₄, in space group Cmcm, lies 11 meV per atom below the crystal."]}, "run_times": {"this_property": ["r²SCAN single point (12 atoms, 5×5×5 k-mesh, spin-polarised, light settings): 12 s on 4 vCPUs (Intel Xeon).", "r²SCAN single point with exchange couplings (12 atoms, 9×9×9 k-mesh, spin-polarised): 17 min on 4 vCPUs (Intel Xeon).", "UppASD, classical Heisenberg Monte Carlo temperature scan with the model's ground state and spin waves (2 spins and 978 couplings per cell, supercells of some thousands of spins): 3.8 min on 2 vCPUs (AMD EPYC).", "Together these used 77 vCPU-minutes."]}}